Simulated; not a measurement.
{"material": "amorphous Ta₇₅N₂₅", "nominal_atomic_percent": {"N": 25, "Ta": 75}, "how_its_cells_were_made": "The learned potential PET-MAD-S 1.6 cooled 6 melts of about 100 atoms (starting temperature 4400 to 4500 K) at 97 to 890 K/ps, with its pressure corrected to DFT's, to 45% of their starting temperature, and then to 300 K in a few ps. VASP, in r²SCAN at one k-point, without spin, then relaxed each glass's atoms and volume at 0 K. Springs keep nitrogen atoms from pairing while a cell is hot, so a real melt might lose that nitrogen as gas. So fast a quench leaves more disorder than a real glass has, and the composition may really crystallise or unmix.", "cells": 6, "density": {"method": "The volume that VASP's r²SCAN gave after the learned potential's quench.", "known_error": "Against 31 measured amorphous metals it was 3% high on average, and its root-mean-square error in a change was 9%.", "g_per_cm3": 15.2}, "resistivity": {"method": "Calculated by the Kubo–Greenwood formula, in r²SCAN without spin, by our plane-wave PAW DFT code, at 500 eV on a shifted 3×3×3 mesh. The formula's delta function is broadened to a half-width of 0.1 eV at 1/e of its height. The cells' conductivities are averaged over the axes and then over the cells. The structure is VASP's relaxed one, with no thermal motion, so the temperature enters only by the Fermi function. Spin–orbit coupling, localisation beyond the cell, and a real sample's impurities, voids and surfaces are left out.", "known_error": "It narrowly missed our bar on 93 measured amorphous metals with under 40% of Mn, Fe and Co. It was about 10% low on average, and the root-mean-square error of the logarithm was 26% (32% among films), against 53% for one constant. By a split made afterwards, the 71 that are based on transition metals give 21% against 28%, with 83% of clearly different pairs in the right order, where our bar is 85%. All ten that measure over 300 µΩ cm came out at 0.4 to 0.7 of that. Only one of the 93 held nitrogen, and none was a boride or phosphide of an early transition metal.", "numerical_tests": "In tests on other cells, a 4×4×4 mesh moved seven resistivities by −2 to +7%. In PBEsol, 200 atoms moved three glasses' by about 1%, and raised a better conductor's by 19%. Our own sum on VASP's matrix elements agreed within 3% in three cells, in r²SCAN and PBEsol.", "cautions": ["Some of these results are doubtful; see the notes after them."], "at_300_k_microohm_cm": 201.0, "its_standard_error_over_the_cells": 2.0, "by_cell_microohm_cm": {"1": 199.0, "2": 203.0, "3": 192.0, "4": 202.0, "5": 209.0, "6": 199.0}, "at_other_broadenings_microohm_cm": {"0.05 eV": 210.0, "0.2 eV": 192.0, "0.4 eV": 184.0}, "notes_on_the_results": {"cautions": ["In cell 2, Bragg reflections are stronger than in most of our glasses, and such partial order can lower the resistivity.", "In cells 1, 2, 4 and 5, the program found no broadening at which the conductivity is level at 300 K.", "The ten checked alloys that were calculated at over 200 µΩ cm came out at 0.5 to 1.4 of their measured values, and mostly too low."]}}, "thermal_conductivity": {"method": "The electrons' part is from the same Kubo–Greenwood sums, in r²SCAN without spin, by our plane-wave PAW DFT code. The vibrations' part is by the harmonic theory of Allen and Feldman, in r²SCAN without spin, by our plane-wave PAW DFT code. That relaxed the atoms of cells 1 and 2 again, and found the force constants by perturbation theory, at 500 eV and Γ with the levels smeared by 0.2 eV. They were interpolated to 4×4×4 wavevectors, and the theory's delta function was given a standard deviation of 0.51 meV. The structure is frozen at every temperature. Anharmonicity and the long free paths of sound waves are left out.", "known_error": "It failed our check on 17 totals from laboratories, with a root-mean-square error of the logarithm of 44%, against 42% for a guess from one resistivity for all. Without one paper's three Fe–Sn films, whose values are indirect, those are 27 and 39%. By a split made afterwards, the seven non-magnetic ones, all bulk glasses of Zr or Pd, give 9 and 15%, but are too few to judge by. The electrons' part has the resistivity's error. In five non-magnetic glasses the vibrations' part was 0.4 to 0.8 of what the measured total leaves after the Wiedemann–Franz law. Only room temperature was compared.", "total_at_300_k_w_per_m_k": 4.17, "electrons_part_at_300_k_w_per_m_k": 3.67, "their_lorenz_number_v2_per_k2": 2.46e-08, "vibrations_part_at_300_k_w_per_m_k": 0.5, "total_by_temperature_w_per_m_k": {"100 K": 1.63, "150 K": 2.29, "200 K": 2.92, "250 K": 3.55, "300 K": 4.17, "400 K": 5.42, "500 K": 6.68, "600 K": 7.98}}, "thermopower": {"method": "The same Kubo–Greenwood sums, in r²SCAN without spin, by our plane-wave PAW DFT code.", "known_error": "It isn't converged in the mesh or the broadening, and halving or doubling that flipped its sign in about a third of 270 alloys. In three papers' nine glasses, eight of them based on Ca or Ga, its sign was right, and its root-mean-square error was 4 µV/K, against 6 for guessing zero. It didn't follow their changes with composition.", "at_300_k_microvolt_per_k": 4.9, "its_standard_error_over_the_cells": 0.8, "at_other_broadenings_microvolt_per_k": {"0.05 eV": 7.7, "0.2 eV": 1.3}}, "density_of_states": {"method": "Our sums over the same levels, in r²SCAN without spin, by our plane-wave PAW DFT code, each broadened by exp(−x²/s²) with s = 0.15 eV, and counting both spins.", "known_error": "It wasn't checked against measurements. A measured Sommerfeld coefficient is larger than the bare one, by the electrons' coupling to vibrations and spins.", "at_the_fermi_level_per_ev_and_atom": 0.52, "bare_sommerfeld_coefficient_mj_per_k2_and_mole_of_atoms": 1.2, "by_depth_below_the_fermi_level_per_ev_and_atom": {"0.5 eV": 0.63, "1 eV": 0.74, "1.5 eV": 0.82, "2 eV": 0.83, "2.5 eV": 0.8, "3 eV": 0.71, "3.5 eV": 0.54, "4 eV": 0.33, "4.5 eV": 0.24, "5 eV": 0.28, "5.5 eV": 0.43, "6 eV": 0.54, "6.5 eV": 0.57, "7 eV": 0.53, "7.5 eV": 0.49, "8 eV": 0.24}}, "thermodynamics": {"method": "Our harmonic sums over the modes of cells 1 and 2, in r²SCAN without spin, by our plane-wave PAW DFT code, at constant volume and with no part for electrons or spins.", "known_error": "They weren't checked against measurements. They leave out anharmonicity, expansion, the glass transition and the configurational entropy.", "heat_capacity_j_per_g_k": {"100 K": 0.101, "150 K": 0.125, "200 K": 0.14, "250 K": 0.149, "300 K": 0.156, "400 K": 0.165, "500 K": 0.169, "600 K": 0.172}, "vibrational_entropy_at_300_k_j_per_k_and_mole_of_atoms": 31.1, "zero_point_energy_mev_per_atom": 43.1}, "notes_on_the_results": {"remarks": ["1 of the 6 melts showed Bragg peaks at first, and ended amorphous only when cooled again, faster."]}, "run_times": ["r²SCAN ground state and Kubo–Greenwood sums in our DFT code, 6 runs (100 atoms): 215 to 353 s each on 16 vCPUs (AMD EPYC).", "r²SCAN relaxation, perturbation theory and Allen–Feldman sums in our DFT code, 2 runs (100 atoms): 622 to 732 s each on 16 vCPUs (AMD EPYC)."]}